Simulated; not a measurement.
{"formula": "Y2PdZn", "space_group": "P2_1/m", "property": "relaxed structure and formation energy", "method": {"name": "r²SCAN", "program": "dft", "known_error": "On alloys and other crystals with few anions or none in our tests, it missed measured formation enthalpies by 0.05 eV per atom and volumes by 1.5% on average. Its competing phases and elements may have used any of our builds. Put on one zero, their energies agreed within 0.13 meV per atom in nine of ten, but about one magnetic run in fifty ended in another state."}, "notes": ["A learned potential took the relaxation's first steps, and DFT finished it. No distortion of lower symmetry was looked for, except any that an order of spins or orbitals brings, so the crystal may be unstable against one.", "The hull is built from a list of measured and predicted phases of these elements, in the same method. Most of those were relaxed by a learned potential and then loosely by DFT, which in a few left the potential's cell as it was.", "In our tests the cohesive energies of 22 transition metals missed by 0.4 eV per atom on average, and a compound carries its elements' errors in proportion.", "The states at the Fermi level are averaged over about 0.1 eV.", "A label such as Y1 counts that element's sites, in the structure's order.", "The formation energy is relative to hcp Y (ferromagnetic in r²SCAN, unlike the real metal; the moments lower that metal by about 40 meV per Y atom), fcc Pd (ferromagnetic in r²SCAN, unlike the real metal; the moments lower that metal by about 10 meV per Pd atom) and hcp Zn."], "values": {"formation_energy_eV_per_atom": -0.635, "energy_above_hull_meV_per_atom": 18, "cohesive_energy_eV_per_atom": 4.09, "band_gap_eV": 0.0, "states_at_fermi_level_per_eV_per_atom": 0.77, "unenhanced_sommerfeld_coefficient_mJ_per_K2_per_mol_of_atoms": 1.82, "density_g_per_cm3": 6.36, "volume_Å3_per_atom": 22.81, "magnetic_order": "none", "dimensions_of_bonding": 3, "is_polar": false, "nearest_neighbours_Å": {"Pd–Zn": 2.84, "Y–Pd": 2.87}, "neighbours": {"Y1": "4 Pd (2 at 2.98, 1 at 3.02 and 1 at 3.10 Å), 3 Zn (1 at 2.99 and 2 at 3.05 Å) and 3 Y (1 at 3.62 and 2 at 3.64 Å)", "Y2": "3 Pd (1 at 2.87 and 2 at 3.02 Å), 4 Zn (2 at 3.01, 1 at 3.02 and 1 at 3.05 Å) and 5 Y (1 at 3.62, 2 at 3.64 and 2 at 3.66 Å)", "Pd": "2 Zn at 2.84 Å and 7 Y at 2.87 to 3.10 Å", "Zn": "2 Pd at 2.84 Å and 7 Y at 2.99 to 3.05 Å"}, "lowest_mixture_of_other_formulas": [{"formula": "YPd", "space_group": "Cmcm", "share_of_atoms": 0.5, "formation_energy_eV_per_atom": -0.921, "structure_is_from": "the Materials Project"}, {"formula": "YZn", "space_group": "Pm-3m", "share_of_atoms": 0.5, "formation_energy_eV_per_atom": -0.386}], "energy_above_that_mixture_meV_per_atom": 18}, "structure": {"cell": {"a": 5.86, "b": 4.57, "c": 7.433, "beta": 113.57}, "sites": [["Y", "2e", 0.2147, 0.25, 0.4243], ["Y", "2e", 0.2337, 0.25, 0.9167], ["Pd", "2e", 0.6419, 0.25, 0.2943], ["Zn", "2e", 0.6711, 0.25, 0.7987]], "relaxed_in": "r²SCAN", "before_relaxation": {"source": "a guess, made by putting other elements into a known structure and scaling its cell", "space_group": "P2_1/m", "cell": {"a": 5.884, "b": 4.549, "c": 7.548, "beta": 112.94}, "sites": [["Y", "2e", 0.2096, 0.25, 0.4283], ["Y", "2e", 0.2332, 0.25, 0.9163], ["Pd", "2e", 0.6464, 0.25, 0.2909], ["Zn", "2e", 0.6711, 0.25, 0.7954]]}}, "notes_on_the_results": {"notes": ["Another structure of this formula, one from Alexandria in space group P4/mmm, lies 7 meV per atom below the crystal. That structure has a formation energy of −0.642 eV per atom and 21.9 Å³ per atom, and is listed with 4 atoms in its primitive cell. On its own mesh of k-points, that structure's gap is zero in r²SCAN.", "No lower state came from starting with parallel or opposed spins."]}, "run_times": {"relaxation_and_ground_state": ["The learned potential PET-MAD, first guess at the structure, which DFT may not use (8 atoms): 13 s on 4 vCPUs (AMD EPYC).", "r²SCAN single point, 14 runs (8 atoms): from 21 s (200 k-points, light settings) to 92 s (200 k-points, spin-polarised, light settings) on 4 vCPUs, summing to 11 min.", "r²SCAN single point, 3 runs: from 13 s (8 atoms, 490 k-points) to 24 s (16 atoms, 100 k-points, spin-polarised, light settings) on 16 vCPUs (Intel Xeon), summing to 51 s.", "r²SCAN relaxation, 2 runs (8 atoms): 13 s (210 k-points, 8 steps) and 21 s (490 k-points, 5 steps) on 16 vCPUs (Intel Xeon).", "r²SCAN single point with band energies (8 atoms, 270 k-points, bands at 349 k-points): 12 s on 16 vCPUs (Intel Xeon).", "Together these used 69 vCPU-minutes."]}}